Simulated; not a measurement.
{"formula": "LiZr2(PO4)3", "space_group": "P2_1/c", "property": "electric field gradients and quadrupole couplings", "method": {"name": "r²SCAN", "program": "dft", "known_error": "In our tests on 74 crystals, 83 quadrupole couplings of various elements lay typically 10% from the measured ones, and within 25% four times in five, though small ones can be far off."}, "notes": ["The gradients are for atoms at rest. Vzz is the tensor's principal value of largest size. A coupling is the size of eQVzz/h, for the isotope's tabulated quadrupole moment Q (Stone, IAEA, INDC(NDS)-0833, 2021). A site's number counts its element's sites in the structure's order.", "The remaining notes are on the crystal's structure and ground state.", "The gap in r²SCAN is typically 20 to 30% too narrow, by our tests."], "caution": "Some of these results are doubtful; see the notes after them.", "values": {"sites": {"Li": {"Vzz_1e21_V_per_m2": -0.116, "asymmetry": 0.75, "Vzz_axis": "at 13° to its shortest bond (to O)", "isotope": "7Li", "quadrupole_coupling_size_MHz": 0.112, "highest_NQR_line_MHz": 0.061}, "Zr1": {"Vzz_1e21_V_per_m2": 3.77, "asymmetry": 0.98, "isotope": "91Zr", "quadrupole_coupling_size_MHz": 16.0, "highest_NQR_line_MHz": 4.25}, "Zr2": {"Vzz_1e21_V_per_m2": 2.44, "asymmetry": 0.92, "isotope": "91Zr", "quadrupole_coupling_size_MHz": 10.4, "highest_NQR_line_MHz": 2.79}, "P1": {"Vzz_1e21_V_per_m2": -1.48, "asymmetry": 0.79}, "P2": {"Vzz_1e21_V_per_m2": 1.18, "asymmetry": 0.9}, "P3": {"Vzz_1e21_V_per_m2": -1.1, "asymmetry": 0.88}, "O1": {"Vzz_1e21_V_per_m2": 9.28, "asymmetry": 0.16, "isotope": "17O", "quadrupole_coupling_size_MHz": 5.74, "highest_NQR_line_MHz": 1.71}, "O2": {"Vzz_1e21_V_per_m2": 9.26, "asymmetry": 0.24, "isotope": "17O", "quadrupole_coupling_size_MHz": 5.73, "highest_NQR_line_MHz": 1.7}, "O3": {"Vzz_1e21_V_per_m2": 9.16, "asymmetry": 0.21, "isotope": "17O", "quadrupole_coupling_size_MHz": 5.67, "highest_NQR_line_MHz": 1.69}, "O4": {"Vzz_1e21_V_per_m2": 9.43, "asymmetry": 0.09, "isotope": "17O", "quadrupole_coupling_size_MHz": 5.84, "highest_NQR_line_MHz": 1.75}, "O5": {"Vzz_1e21_V_per_m2": 9.18, "asymmetry": 0.09, "isotope": "17O", "quadrupole_coupling_size_MHz": 5.68, "highest_NQR_line_MHz": 1.7}, "O6": {"Vzz_1e21_V_per_m2": 9.08, "asymmetry": 0.14, "isotope": "17O", "quadrupole_coupling_size_MHz": 5.62, "highest_NQR_line_MHz": 1.68}, "O7": {"Vzz_1e21_V_per_m2": 9.21, "asymmetry": 0.21, "isotope": "17O", "quadrupole_coupling_size_MHz": 5.7, "highest_NQR_line_MHz": 1.69}, "O8": {"Vzz_1e21_V_per_m2": 9.01, "asymmetry": 0.04, "isotope": "17O", "quadrupole_coupling_size_MHz": 5.57, "highest_NQR_line_MHz": 1.67}, "O9": {"Vzz_1e21_V_per_m2": 9.13, "asymmetry": 0.04, "isotope": "17O", "quadrupole_coupling_size_MHz": 5.65, "highest_NQR_line_MHz": 1.69}, "O10": {"Vzz_1e21_V_per_m2": 9.16, "asymmetry": 0.04, "isotope": "17O", "quadrupole_coupling_size_MHz": 5.67, "highest_NQR_line_MHz": 1.7}, "O11": {"Vzz_1e21_V_per_m2": 9.23, "asymmetry": 0.01, "isotope": "17O", "quadrupole_coupling_size_MHz": 5.71, "highest_NQR_line_MHz": 1.71}, "O12": {"Vzz_1e21_V_per_m2": 9.28, "asymmetry": 0.1, "isotope": "17O", "quadrupole_coupling_size_MHz": 5.74, "highest_NQR_line_MHz": 1.72}}}, "structure": {"cell": {"a": 8.859, "b": 8.975, "c": 15.15, "beta": 124.95}, "sites": [["Li", "4e", 0.0307, 0.2239, 0.322], ["Zr", "4e", 0.144, 0.5455, 0.3896], ["Zr", "4e", 0.3711, 0.5255, 0.122], ["P", "4e", 0.0305, 0.0995, 0.6452], ["P", "4e", 0.2435, 0.6228, 0.6467], ["P", "4e", 0.453, 0.2493, 0.9881], ["O", "4e", -0.0006, 0.2475, 0.1803], ["O", "4e", 0.0571, 0.52, 0.2269], ["O", "4e", 0.0823, 0.5963, 0.6573], ["O", "4e", 0.1395, 0.5577, 0.9647], ["O", "4e", 0.1784, 0.5841, 0.5309], ["O", "4e", 0.202, 0.1062, 0.6451], ["O", "4e", 0.2668, 0.1656, 0.9206], ["O", "4e", 0.294, 0.7125, 0.1691], ["O", "4e", 0.3907, 0.6376, 0.4432], ["O", "4e", 0.4048, 0.5224, 0.7247], ["O", "4e", 0.4443, 0.1445, 0.5632], ["O", "4e", 0.4822, 0.1694, 0.4109]], "relaxed_in": "r²SCAN", "starting_structure": "a measured one from the Crystallography Open Database"}, "ground_state": {"method": "r²SCAN", "program": "dft", "energy_above_hull_meV_per_atom": 0, "magnetic_order": "none"}, "notes_on_the_results": {"notes": ["Where the asymmetry is near 1, Vzz's sign and axis say little."]}, "run_times": {"this_property": ["r²SCAN single point with electric field gradients (72 atoms, 36 k-points): 32 s on 16 vCPUs (AMD EPYC)."]}}